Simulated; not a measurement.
{"formula": "Pt3In2Sb", "space_group": "Cmcm", "property": "plasma frequency and Fermi velocity", "method": {"name": "r²SCAN", "program": "The DFT code and BoltzTraP2 26.3.1", "known_error": "In our tests on 28 metals, its plasma frequencies missed the measured ones by 13% in the median and were mostly too high, most of all in the magnets Fe and FeSn, at 1.7 and 2.6 times the measured."}, "notes": ["BoltzTraP2 interpolated the bands from 2655 irreducible k-points. The sums over the Fermi surface are at 300 K, without spin–orbit coupling. The plasma frequency is Drude's, unscreened. All electrons are taken to have one mean free path λ, which isn't calculated. Correlations that make electrons heavier are left out."], "values": {"plasma_frequency_eV": 5.47, "rms_fermi_velocity_1e5_m_per_s": 8.03, "resistivity_times_mean_free_path_1e-16_ohm_m2": 14.3, "lowest_plasma_frequency_eV": 4.94, "highest_plasma_frequency_eV": 5.79, "resistivity_times_mean_free_path_along_best_axis_1e-16_ohm_m2": 12.7, "resistivity_times_mean_free_path_along_worst_axis_1e-16_ohm_m2": 17.4}, "structure": {"cell": {"a": 12.4, "b": 7.145, "c": 5.513}, "sites": [["Pt", "4a", 0, 0, 0], ["Pt", "8e", 0.3405, 0, 0], ["In", "8g", 0.1721, 0.1632, 0.25], ["Sb", "4c", 0, 0.6773, 0.25]], "relaxed_in": "r²SCAN", "starting_structure": "a calculated one from the Alexandria database"}, "ground_state": {"method": "r²SCAN", "program": "dft", "energy_above_hull_meV_per_atom": 0, "magnetic_order": "none"}, "notes_on_the_results": {"notes": ["The plasma frequency is 5.79 eV along b, 5.66 along a and 4.94 along c, with a root mean square of 5.47. On their own k-mesh, these sums have 0.36 states per eV and atom at the Fermi level.", "The resistivity times λ is 12.7 × 10⁻¹⁶ Ω m² along b, 13.7 along a and 17.4 along c, with a harmonic mean of 14.3."]}, "run_times": {"this_property": ["r²SCAN single point with band energies, 11 runs (12 atoms, 192 k-points): from 12 s (bands at 60 k-points) to 43 s (bands at 885 k-points) on 16 vCPUs (AMD EPYC), summing to 5.1 min.", "BoltzTraP2, band interpolation and Boltzmann transport, 5 runs (12 atoms, 6 bands): from 8 s (60 irreducible k-points) to 56 s (2,655 irreducible k-points) on 4 vCPUs (AMD EPYC), summing to 97 s.", "Together these used 89 vCPU-minutes."]}}